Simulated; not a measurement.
{"molecule": "IrH(PF3)", "what": "The cross section and rate for the ionisation of hydrido(trifluorophosphine)iridium by electrons, with its polarisability, in the gas", "formula": "HF3IrP", "ligands": {"PF3": "trifluorophosphine"}, "about": "Each species is calculated as one molecule in vacuum, in its lowest form found. Molecules are chosen to fill series, and some have never been made.", "series": ["The ions of MH(PF3), in the gas", "The ions of Ir(PF3)X, in the gas", "The ions of IrHL (L neutral), in the gas", "The ions of IrH(PF3)ₙ, in the gas"], "method": {"structure": "The lowest form found of the neutral, a singlet, from starts that the learned potential OrbMol-v2 proposed. It was relaxed in ωB97X-D3(BJ), in PySCF.", "cross_section": "The binary-encounter-Bethe (BEB) model of Kim and Rudd (Phys. Rev. A 50, 3954), a formula with no fitted constant, on the binding and kinetic energies of Hartree–Fock orbitals from PySCF 2.15.1. Those are in def2-TZVP. The level with the largest share (99%) of the orbital that ωB97X-D3(BJ)'s ion lacks is moved to ωB97M-V's vertical ionisation energy, as is any that lies above that, and the others keep Hartree–Fock's energies, which are often too deep. The rates depend strongly on those levels, so they're rougher than the peak. It's the total over all the ions that a collision gives, but leaves out excitation followed by autoionisation. Orbitals of like energies are listed together. Atoms beyond Ne have that basis uncontracted, and SBKJC core potentials, after Huo and Kim (Chem. Phys. Lett. 319, 576). Ionisation from those cores is left out.", "on_G₀W₀'s_levels": "The same sum, on ωB97X-D3(BJ)'s orbitals in that basis, with their binding energies from PySCF's G₀W₀ (density-fitted, by analytic continuation), and with no level moved. Each estimates a band of the photoelectron spectrum, without spin–orbit coupling, though beyond about 20 eV a real band often breaks up into satellites. Levels that DFT puts deeper than 40 eV only keep DFT's energies, and are marked so. A level's make-up is Löwdin's, in the free atoms' orbitals.", "dipole_and_polarisability": "ωB97M-V without its VV10 term, in PySCF, with all electrons in x2c-TZVPPall and diffuse functions. The polarisability is the electronic part alone, from the dipole in small static fields."}, "checks_against_measurements": ["On 1 measured peak cross section of a transition metal's compound, BEB on Hartree–Fock's levels is off by 0.30 Å² (2.0%), but that is too few to judge. BEB on G₀W₀'s levels is off by 9.7%.", "The rates, and the cross sections away from the peak, aren't checked.", "On 23 measured first photoelectron bands of transition metals' compounds (mostly closed shells), G₀W₀ is off by a mean of 0.25 eV (2.6%) and at most 0.7 eV, which passes the limit of 5% that was set beforehand. Their deeper levels aren't checked.", "On 16 measured polarisabilities (of hydrides, halides, three metallocenes and OsO4), ωB97M-V is off by a mean of 0.31 Å³ (3.6%), which passes the limit of 6% that was set beforehand, as do its trends. It had no case like this one, so this counts as unchecked."], "vertical_ionisation_energy_eV": {"ωB97M-V": 8.09, "PBE0-D3(BJ)": 8.15, "r²SCAN-D4": 8.16, "B2GP-PLYP-D3(BJ)": 8.36, "CCSD(T)": 8.37}, "Hartree–Fock_orbitals_[binding_eV,kinetic_eV,electrons]": [[8.7, 46.4, 2, "moved to the ionisation energy"], [10.0, 55.4, 2], [10.5, 53.3, 2], [11.4, 54.0, 2], [13.3, 30.3, 2], [15.4, 51.9, 2], [18.2, 89.8, 4], [18.5, 88.1, 2], [19.6, 81.7, 4], [21.0, 66.9, 2], [21.5, 74.8, 4], [25.0, 62.9, 2], [44.4, 104.7, 4], [46.0, 92.6, 2], [65.4, 59.5, 6], [112.6, 45.5, 2], [716.6, 1013.4, 6]], "BEB_cross_section_Å²": {"10 eV": 0.331, "12 eV": 1.02, "15 eV": 2.29, "20 eV": 4.33, "30 eV": 7.79, "50 eV": 10.9, "70 eV": 11.9, "100 eV": 12.0, "200 eV": 10.2, "500 eV": 6.38, "1000 eV": 3.98}, "its_peak": {"eV": 88, "Å²": 12.1}, "BEB_rate_coefficient_for_Maxwellian_electrons_m³_per_s": {"kT = 2 eV": {"value": 5.2e-16, "with_the_methods'_highest_and_lowest_ionisation_energies": [4.6e-16, 5.2e-16]}, "kT = 3 eV": {"value": 3.3e-15, "with_the_methods'_highest_and_lowest_ionisation_energies": [3.1e-15, 3.3e-15]}, "kT = 5 eV": {"value": 1.8e-14, "with_the_methods'_highest_and_lowest_ionisation_energies": [1.7e-14, 1.8e-14]}, "kT = 10 eV": {"value": 8.3e-14, "with_the_methods'_highest_and_lowest_ionisation_energies": [8.1e-14, 8.3e-14]}}, "on_G₀W₀'s_levels": {"G₀W₀_levels_[binding_eV,kinetic_eV,electrons,make-up]": [[7.9, 46.4, 2, "74% Ir 5d, 21% Ir 6s"], [8.4, 54.8, 2, "99% Ir 5d"], [9.4, 53.8, 2, "86% Ir 5d"], [10.1, 54.1, 2, "88% Ir 5d"], [12.9, 32.5, 2, "48% H 1s, 40% Ir 5d"], [14.1, 60.5, 2, "43% F 2p, 23% Ir 5d"], [15.6, 93.1, 2, "100% F 2p"], [16.1, 88.4, 4, "96% F 2p"], [17.2, 81.8, 4, "98% F 2p"], [18.6, 60.9, 2, "69% F 2p"], [19.2, 75.5, 4, "82% F 2p"], [22.4, 62.5, 2, "56% F 2p, 24% P 3s"], [38.1, 105.4, 4, "88% F 2s"], [39.6, 90.1, 2, "75% F 2s"], [58.2, 60.3, 4, "100% Ir 5p", "DFT's"], [59.1, 59.8, 2, "98% Ir 5p", "DFT's"], [101.5, 46.6, 2, "98% Ir 5s", "DFT's"], [674.8, 1012.8, 6, "100% F 1s", "DFT's"]], "BEB_cross_section_Å²": {"8 eV": 0.025, "10 eV": 0.676, "12 eV": 1.7, "15 eV": 3.23, "20 eV": 5.82, "30 eV": 9.8, "50 eV": 13.2, "70 eV": 14.1, "100 eV": 14.1, "200 eV": 11.8, "500 eV": 7.31, "1000 eV": 4.53}, "its_peak": {"eV": 83, "Å²": 14.3}, "BEB_rate_coefficient_for_Maxwellian_electrons_m³_per_s": {"kT = 2 eV": 8.4e-16, "kT = 3 eV": 4.9e-15, "kT = 5 eV": 2.4e-14, "kT = 10 eV": 1.1e-13}, "agreement": "Its first level, at 7.86 eV, is 5% below ωB97M-V's vertical ionisation energy without its spin–orbit shift. Its peak is 18% above that on Hartree–Fock's levels, and its rate at kT = 3 eV is 49% above theirs."}, "in_ωB97M-V": {"dipole_moment_D": 2.93, "mean_polarisability_Å³": 9.69}, "atoms_in_ωB97X-D3(BJ)_Å": "Ir 0.000 0.000 0.000; H -0.804 -1.296 -0.193; F -0.688 -0.196 -3.041; P 0.457 -0.179 -1.981; F 1.369 0.902 -2.649; F 1.205 -1.451 -2.491", "run_times": ["ωB97X-D3(BJ) relaxations of a neutral species, with its vibrations, and its single points in four functionals and with spin–orbit coupling, and its ions at that structure, its Hartree–Fock orbitals and its dipole in small fields, in PySCF (6 atoms): 708 s on 8 vCPUs (AMD EPYC).", "a repeat of a neutral's Hartree–Fock orbitals, in PySCF (6 atoms): 17 s on 16 vCPUs (AMD EPYC).", "ωB97X-D3(BJ) single points of a neutral and its cation, with the neutral's Hartree–Fock orbitals and G0W0 levels, in PySCF (6 atoms): 48 s on 4 vCPUs (Intel Xeon)."]}